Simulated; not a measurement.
{"formula": "Zr5Ni", "space_group": "P4/mmm", "property": "optical response and colour of a metal", "method": {"name": "r²SCAN", "program": "dft", "known_error": "In our tests on 21 metals, its reflectance near 633 nm missed the measured one by 4 percentage points in the median, but by 19 to 28 in copper, TiN and AuAl₂, and in an earlier test by 38 in VN."}, "notes": ["The spectrum is that of independent particles, without local fields or spin–orbit coupling. The free electrons' damping isn't calculated, but taken as 0.1 eV. The transitions between bands are smeared by 0.1 eV, and their lifetimes, which would smooth peaks and dips, are left out.", "A reflectance is a flat surface's at normal incidence, and the colour is that of its mirror reflection in daylight. They and ε are means over polarisations. The film is free-standing and has that mean ε, and the sunlight is AM1.5G. The sphere is far smaller than the wavelength, and a value for a range is a mean over photon energy.", "The lowest plasmon is taken as the first energy at which ε₁ rises through zero with an ε₂ under 2, or under 5 if that zero is sharp. The strongest peak of energy loss can lie far higher. Over 8 eV ε₁ often grazes zero, so the plasmon can be many eV wide, and another zero could have counted. Its energy hasn't been tested against measurement."], "structure": {"cell": {"a": 3.207, "c": 12.167}, "sites": [["Zr", "1a", 0, 0, 0], ["Zr", "2g", 0, 0, 0.3682], ["Zr", "2h", 0.5, 0.5, 0.1878], ["Ni", "1d", 0.5, 0.5, 0.5]], "relaxed_in": "r²SCAN", "starting_structure": "a calculated one from the Alexandria database"}, "values": {"unscreened_plasma_energy_of_free_electrons_eV": 3.86, "least_unscreened_plasma_energy_over_polarisations_eV": 2.83, "polarisation_of_plasmon_and_onset": "across c", "lowest_plasmon_eV": 16.81, "interband_onset_eV": null, "reflectance_percent": {"450 nm": 53, "550 nm": 58, "633 nm": 60, "650 nm": 61}, "permittivity_at_633_nm": {"ε1": -5.9, "ε2": 19}, "interband_ε2": {"0.5 eV": 120, "0.75 eV": 78, "1 eV": 56, "1.25 eV": 36, "1.5 eV": 28, "2 eV": 19, "3 eV": 14, "5 eV": 8.7}, "plasmonic_quality_−ε1/ε2_at_633_nm": 0.3, "colour_CIELAB": {"L*": 81, "a*": 0, "b*": 4, "C*": 4}, "sunlight_absorbed_by_an_opaque_piece_percent": 35, "daylight_through_a_10_nm_film_percent": 23, "width_of_hyperbolic_range_eV": 0.0, "absorption_of_a_small_sphere_in_water_um2_per_um3": {"400 to 700 nm": 16, "700 to 1350 nm": 4.0}, "mean_interband_ε2_from_800_to_2500_nm": 59}, "ground_state": {"method": "r²SCAN", "program": "dft", "energy_above_hull_meV_per_atom": 61, "magnetic_order": "none"}, "notes_on_the_results": {"notes": ["The free electrons' plasma energy is 3.86 eV (4.3 across c and 2.8 along c). The plasmon is given for light polarised across c, where the crystal conducts best. That polarisation's ε₁ first rises through zero at 3.19 eV, but with an ε₂ of 15 that is too damped to count as a plasmon. The lowest zero that is sharp, or has little loss, is the plasmon at 16.81 eV.", "For light polarised across c, the ε₂ of the transitions between bands is already over 1 at 0.3 eV, the lowest energy that is looked at, so no onset is given. A clear window, in which it stays under 1 just above the plasmon, is looked for only where the plasmon lies under 5 eV.", "The absorption of a small sphere of it in water has no strong, clear peak between 0.5 and 5 eV, but rises to 58 μm² per μm³ by 5 eV. The sphere's plasmon needs ε₁ near −3.5 and a small ε₂.", "From 3.19 eV to 3.25 eV, ε₁ is negative for one polarisation and positive for another. But to count as hyperbolic it has to be larger in size than ε₂ in both, and no such range is 0.05 eV wide. Within that stretch it comes nearest at 3.24 eV, where ε is 0.10 + 15i across c and −2.4 + 13i along c."]}, "run_times": {"this_property": ["r²SCAN single point with independent-particle optics (6 atoms, 484 k-points, 242-point k-mesh for the optics, 108 bands, k·p interpolation between the k-points): 78 s on 4 vCPUs (AMD EPYC)."]}}